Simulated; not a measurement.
{"formula": "Cs3IO5", "space_group": "Cmcm", "property": "large polarons", "method": {"name": "r²SCAN, by Fröhlich's model and Feynman's solution of it, from the band masses, the Born charges and the vibrations at Γ", "program": "dft", "known_error": "In our tests on six simple semiconductors and halides, the electrons' coupling lay within 20% of the value that follows from measurements in five (listed by Devreese, arXiv:cond-mat/0004497) and was half of it in CuCl (whose measured phonon we took from memory), and holes, edges of d or f bands and compounds of Pb, Bi or Po weren't tested."}, "notes": ["Spin–orbit coupling is left out. Where an edge is made of the levels of I, other than s levels, it can change that carrier's mass severalfold, and the other values change with the mass.", "Masses are in electron masses, at the polar phonons' energy from each band edge, and α is the Fröhlich coupling. The model leaves out short-range forces, which can trap a carrier whatever its α.", "The remaining notes are on the crystal's structure and ground state.", "The gap in r²SCAN is typically 20 to 30% too narrow, by our tests."], "caution": "Some of these results are doubtful; see the notes after them.", "structure": {"cell": {"a": 9.696, "b": 8.817, "c": 9.321}, "sites": [["Cs", "4c", 0, 0.2008, 0.25], ["Cs", "8e", 0.2711, 0, 0], ["I", "4c", 0, 0.7415, 0.25], ["O", "4c", 0, 0.5339, 0.25], ["O", "8f", 0, 0.1685, 0.5722], ["O", "8g", 0.1921, 0.7481, 0.25]], "relaxed_in": "r²SCAN", "starting_structure": "a calculated one from the Materials Cloud three-dimensional crystals database, as copied in the data set Massive Atomic Diversity"}, "values": {"electron_frohlich_coupling": 4.32, "electron_polaron_binding_meV": 121, "electron_polaron_mass_m_e": 1.8, "hole_frohlich_coupling": 23.4, "hole_polaron_binding_meV": null, "hole_polaron_mass_m_e": null, "mean_longitudinal_polar_phonon_meV": 26}, "ground_state": {"method": "r²SCAN", "program": "dft", "energy_above_hull_meV_per_atom": 0, "magnetic_order": "none"}, "notes_on_the_results": {"notes": ["ε∞ is 2.90 and ε₀ is 8.46, and 1/ε∞ − 1/ε₀, as a mean over directions, is 0.226. The longitudinal polar modes that screen most lie between 15 and 93 meV. One mean stands for them only roughly.", "Electrons, at Γ: the conductivity mass is 0.62, and α uses ⟨√m⟩² = 0.62. Summed over the polar modes, α is 4.32, and with a mean phonon of 26 meV the length √(ħ/2mω) is 15.3 Å. The polaron is bound by 121 meV, and its mass is 1.8.", "Holes, at Γ: the conductivity mass is 14, and α uses ⟨√m⟩² = 18. Summed over the polar modes, α is 23.37, and with a mean phonon of 26 meV the length √(ħ/2mω) is 2.9 Å. The polaron is bound by 1600 meV, and its mass is 290000. With the band's anisotropy, the coupling is taken to add to the polaron's mass as α = 32.38 would in a round band. By direction and band, the masses run from about 5.1 to 41 or more, so one mass stands for them only roughly. The polaron's binding and mass count as no value, since so strongly coupled a carrier may well trap itself and hop, which a large polaron's model doesn't describe."]}, "run_times": {"this_property": ["r²SCAN DFPT Γ-point phonons, permittivity and Born charges with their ground state (18 atoms, 36 k-points, further k-points of its own for the field's response): 55 s on 16 vCPUs (Intel Xeon).", "r²SCAN single point with band energies (18 atoms, 32 k-points, bands at 56 k-points): 14 s on 16 vCPUs (AMD EPYC).", "Together these used 18 vCPU-minutes."]}}